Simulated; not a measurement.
{"subject": "a clean grain boundary", "material": "W (bcc)", "boundary": "Σ57 (227)[1-10] symmetric tilt boundary", "method": "Plane-wave PAW DFT in our DFT code, at 0 K, without vibrations or spin–orbit coupling. The cell is a periodic bicrystal of 128 atoms, with two equivalent boundaries about 14 Å apart. r²SCAN relaxed its atoms (to 0.01 eV/Å, from a shaken start in place of the program's test for saddles) and its third vector, with the other two held at r²SCAN's bulk lattice. The boundary's energy is the bicrystal's excess over the perfect crystal, on the same k-points in the plane. The work of separation is the energy to part one boundary into two faces in the same repeat, so it has no plastic work and no larger reconstruction. The faces are as the cut leaves them, and may keep part of the boundary. r²SCAN relaxed the faces on a coarser mesh, and their energy is on the bicrystal's. The values in PBEsol and RPBE are single points on r²SCAN's structures, scaled evenly to each method's own bulk volume. The bicrystal's mesh has 48 k-points, a Gaussian smearing of 0.15 eV is extrapolated to none, and the smooth cutoff's middle is 450 eV in r²SCAN, 450 eV in PBEsol and 450 eV in RPBE. The search for lower electronic states was on for these energies.", "search": "Potentials only proposed the structures. 1,788 trials, many with annealing, varied the grains' slide and the boundary's number of atoms, in one coincidence cell alone. Most ran on the learned potential NEP89, and the learned potential PET-MAD ranked the best. The first two searches, which were independent, ended on the same energy. r²SCAN relaxed 4 candidates, and this is the lowest that ended soundly, or the simplest within 0.003 J/m² plus 0.7% of it. The cut is the weakest that the potential found among 106 flat and wavy ones, with the two weakest compared in r²SCAN.", "lab_check": "This sort missed its lab check, of clean boundaries in metals. The median of three of our higher-energy boundaries stood for a polycrystal. The energies were measured hot, and ours are at 0 K. Works of separation are unchecked.", "our_tests": "These are of samples from all our crystals. Of 62 boundaries searched again, about three times as long and from other seeds, 4 fell by 3 to 5% in energy and no other by over 1%. In 30, grains 1.7 times as thick changed the energy by 1.3% on average (at most 6.5%), and the excess volume by 0.03 Å (10% of its mean). Relaxing 13 again, with no symmetry and the program's own tolerances and test for saddles, left 12 within 0.5%, while one grain of the other transformed. On six, VASP's r²SCAN was within 3% of our DFT code's in the work of separation, and in the energy within 4%, or 0.003 J/m² for a twin of 0.02.", "geometry": {"relation": "The upper grain is the lower one turned by 180° about the boundary's normal.", "disorientation_deg": 44.0, "lower_grain's_directions": {"x": "[1-10]", "y": "[77-4]"}, "r²SCAN_lattice_constants_A": [3.169, 3.169, 3.169], "in_series": ["symmetric tilt about [1-10], at 44.0° (the tilt angle, which is 0° on (001))"]}, "boundary_energy_J_m2": {"r²SCAN": 2.789, "PBEsol": 2.675, "RPBE": 2.468}, "work_of_separation_J_m2": {"r²SCAN": 5.28, "PBEsol": 5.48, "RPBE": 4.6}, "agreement": "The methods agree on the sign of the boundary's energy, and span 12% of r²SCAN's value. The methods agree on the sign of the work of separation, and span 17% of r²SCAN's value.", "r²SCAN_plain_faces": {"about": "r²SCAN relaxed the perfect crystal's slab, 14 Å thick or more and in its smallest repeat, at the flat cut on this plane that the potential found weakest. Where the grains' planes differ, it's the mean of their two slabs. The work to those faces is the work of that cleaving less the boundary's energy.", "work_of_cleaving_the_perfect_crystal_J_m2": 8.05, "work_of_separation_to_those_faces_J_m2": 5.26}, "r²SCAN_form": {"about": "A bond joins atoms within 3.83 Å. An atom is disturbed if its nearest shells, of twelve or more atoms, lie, as a root mean square, over a tenth of the shortest bond from their places in either grain. A hole's radius is the distance from its middle to the nearest nucleus. Counts are for one boundary.", "excess_volume_A3_per_A2": 0.35, "repeat_in_coincidence_cells": 1, "repeat's_area_A2": 75.8, "the_boundary's_plane_is": "no mirror or glide plane", "disturbed_atoms_per_nm2": 30.3, "net_bonds_missing_per_nm2": 13.2, "bonds_cut_in_separation_per_nm2": 52.8, "shortest_distances_A": {"bicrystal": {"W–W": 2.52}, "bulk": {"W–W": 2.74}}, "roomiest_hole's_radius_A": {"bicrystal": 2.29, "bulk": 1.77}}, "r²SCAN_sites": {"about": "The 12 most disturbed of the boundary's unlike sites, and then the bulk's.", "columns": ["element", "height_over_the_boundary_A", "in_each_repeat", "bonds", "shortest_bond_A", "mean_bond_A", "voronoi_volume_A3", "bader_charge_e"], "rows": [["W", -0.49, 1, 11, 2.52, 2.76, 15.0, -0.23], ["W", -0.48, 1, 11, 2.58, 2.8, 15.5, -0.27], ["W", -0.48, 1, 11, 2.62, 2.83, 16.1, -0.25], ["W", -0.55, 1, 14, 2.69, 3.01, 17.2, -0.06], ["W", -0.75, 1, 16, 2.67, 3.13, 19.4, 0.3], ["W", -0.79, 1, 16, 2.7, 3.16, 20.0, 0.28], ["W", -0.9, 1, 16, 2.69, 3.21, 20.8, 0.27], ["W", 0.89, 1, 13, 2.69, 2.98, 17.3, -0.05], ["W", 0.96, 1, 13, 2.7, 3.01, 17.9, -0.1], ["W", 0.87, 1, 13, 2.64, 2.95, 16.7, -0.06], ["W", 0.8, 1, 13, 2.61, 2.9, 15.9, -0.05], ["W", 1.69, 1, 13, 2.62, 3.0, 17.9, 0.02], ["W", "bulk", null, 14, 2.74, 2.93, 15.9, 0.0]]}, "r²SCAN_other_forms": [{"repeat_in_coincidence_cells": 1, "boundary_energy_J_m2": 2.964, "excess_volume_A3_per_A2": 0.37}, {"repeat_in_coincidence_cells": 1, "boundary_energy_J_m2": 3.024, "excess_volume_A3_per_A2": 0.32}], "r²SCAN_structure": {"about": "The relaxed bicrystal, in Cartesian Å. One boundary lies at z = 13.78, and the other at about 0.", "cell": [[4.482, 0.0, 0.0], [2.241, 16.918, 0.0], [0.0, 0.0, 27.566]], "atoms": ["W 4.48 2.36 0.80", "W 2.24 7.06 0.87", "W 4.48 11.81 0.89", "W 2.24 16.54 0.96", "W 2.24 4.49 1.58", "W 4.48 9.21 1.60", "W 2.24 13.94 1.69", "W 2.24 1.69 2.08", "W 4.48 6.48 2.25", "W 2.24 11.23 2.29", "W 4.48 15.96 2.42", "W 4.48 3.83 2.96", "W 2.24 8.58 3.04", "W 4.48 13.32 3.11", "W 4.48 1.09 3.49", "W 2.24 5.89 3.78", "W 4.48 10.64 3.82", "W 2.24 15.38 3.97", "W 2.24 3.20 4.40", "W 4.48 7.97 4.52", "W 2.24 12.72 4.61", "W 2.24 0.53 4.92", "W 4.48 5.30 5.23", "W 2.24 10.06 5.30", "W 4.48 14.81 5.45", "W 4.48 2.62 5.83", "W 2.24 7.38 6.00", "W 4.48 12.14 6.07", "W 2.24 16.88 6.37", "W 2.24 4.69 6.70", "W 4.48 9.45 6.79", "W 2.24 14.22 6.93", "W 2.24 2.03 7.31", "W 4.48 6.78 7.49", "W 2.24 11.54 7.55", "W 4.48 16.31 7.82", "W 4.48 4.11 8.17", "W 2.24 8.87 8.27", "W 4.48 13.64 8.37", "W 4.48 1.46 8.78", "W 2.24 6.19 8.96", "W 4.48 10.95 9.01", "W 2.24 15.74 9.25", "W 2.24 3.52 9.65", "W 4.48 8.26 9.75", "W 2.24 13.02 9.82", "W 2.24 0.88 10.28", "W 4.48 5.61 10.47", "W 2.24 10.37 10.51", "W 4.48 15.15 10.66", "W 4.48 2.90 11.14", "W 2.24 7.64 11.22", "W 4.48 12.38 11.23", "W 4.48 0.29 11.74", "W 2.24 5.02 11.89", "W 4.48 9.78 11.91", "W 2.24 14.51 11.98", "W 2.24 2.34 12.89", "W 4.48 7.13 12.99", "W 2.24 11.87 13.04", "W 4.48 16.59 13.23", "W 4.48 13.86 13.29", "W 4.48 4.45 13.30", "W 2.24 9.22 13.30", "W 2.24 14.56 14.58", "W 4.48 9.85 14.65", "W 2.24 5.11 14.67", "W 4.48 0.37 14.74", "W 4.48 12.42 15.36", "W 2.24 7.71 15.39", "W 4.48 2.98 15.47", "W 4.48 15.23 15.87", "W 2.24 10.44 16.03", "W 4.48 5.69 16.07", "W 2.24 0.96 16.21", "W 2.24 13.08 16.74", "W 4.48 8.34 16.82", "W 2.24 3.60 16.90", "W 2.24 15.83 17.27", "W 4.48 11.03 17.56", "W 2.24 6.28 17.61", "W 4.48 1.54 17.76", "W 4.48 13.72 18.18", "W 2.24 8.95 18.31", "W 4.48 4.20 18.39", "W 4.48 16.39 18.70", "W 2.24 11.62 19.01", "W 4.48 6.86 19.08", "W 2.24 2.11 19.23", "W 2.24 14.30 19.61", "W 4.48 9.53 19.78", "W 2.24 4.77 19.86", "W 4.48 0.04 20.15", "W 4.48 12.22 20.48", "W 2.24 7.46 20.57", "W 4.48 2.70 20.72", "W 4.48 14.89 21.09", "W 2.24 10.14 21.27", "W 4.48 5.38 21.34", "W 2.24 0.61 21.61", "W 2.24 12.81 21.95", "W 4.48 8.05 22.05", "W 2.24 3.28 22.16", "W 2.24 15.46 22.56", "W 4.48 10.73 22.75", "W 2.24 5.97 22.79", "W 4.48 1.18 23.03", "W 4.48 13.40 23.44", "W 2.24 8.66 23.53", "W 4.48 3.90 23.60", "W 4.48 16.04 24.06", "W 2.24 11.31 24.25", "W 4.48 6.55 24.30", "W 2.24 1.77 24.45", "W 2.24 14.02 24.92", "W 4.48 9.27 25.01", "W 2.24 4.54 25.01", "W 2.24 16.63 25.52", "W 4.48 11.90 25.67", "W 2.24 7.14 25.70", "W 4.48 2.41 25.76", "W 4.48 14.58 26.67", "W 2.24 9.79 26.78", "W 4.48 5.04 26.82", "W 2.24 0.33 27.01", "W 2.24 3.06 27.07", "W 2.24 12.47 27.08", "W 4.48 7.70 27.09"]}, "run_times": ["search for the boundary's low forms, on the learned potential NEP89 (in LAMMPS) and the learned potential PET-MAD, 2 runs: 471 to 1,008 s each on 16 vCPUs (AMD EPYC).", "r²SCAN relaxation of the bulk, in our DFT code (1 atoms): 18 s on 16 vCPUs (AMD EPYC).", "r²SCAN relaxation of one form of the boundary, with single points of it and of the perfect crystal, in our DFT code, 2 runs (128 atoms): 1,444 to 1,449 s each on 16 vCPUs (Intel Xeon 6975P-C).", "r²SCAN relaxation of one form of the boundary, with single points of it and of the perfect crystal, in our DFT code, 2 runs (132 to 134 atoms): 855 to 887 s each on 32 vCPUs (AMD EPYC 9755).", "r²SCAN single points of the bicrystal and the perfect crystal, in our DFT code, 3 runs (128 to 132 atoms): 2,700 to 3,998 s each on 32 vCPUs (AMD EPYC 9755, Intel Xeon).", "search for the weakest cut, on the learned potential PET-MAD (128 atoms): 82 s on 16 vCPUs (Intel Xeon).", "r²SCAN relaxation and single point of the cleaved cell, in our DFT code, 2 runs (128 atoms): 1,751 to 5,910 s each on 32 vCPUs (Intel Xeon).", "PBEsol relaxation of the bulk, in our DFT code (1 atoms): 13 s on 16 vCPUs (AMD EPYC).", "PBEsol single points of the bicrystal and the perfect crystal, in our DFT code (128 atoms): 1,113 s on 16 vCPUs (Intel Xeon).", "PBEsol single point of the cleaved cell, in our DFT code (128 atoms): 918 s on 32 vCPUs (Intel Xeon).", "RPBE relaxation of the bulk, in our DFT code (1 atoms): 14 s on 16 vCPUs (AMD EPYC).", "RPBE single points of the bicrystal and the perfect crystal, in our DFT code (128 atoms): 2,061 s on 16 vCPUs (Intel Xeon).", "RPBE single point of the cleaved cell, in our DFT code (128 atoms): 1,044 s on 32 vCPUs (Intel Xeon).", "search for the perfect crystal's weakest flat cut, on the learned potential PET-MAD (67 atoms): 31 s on 8 vCPUs (AMD EPYC).", "r²SCAN relaxation and single point of the cleaved cell, in our DFT code (67 atoms): 3,506 s on 16 vCPUs (Intel Xeon)."]}